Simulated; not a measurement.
{"fragment": "SiH3N(CH3)2", "formula": "SiC2H9N", "covered_by": "Ir*, 30 in the cell, or 19.1 a nm²", "face": "IrSi(011)", "about": "Part of a network of reactions for the thermal atomic layer deposition of IrSi on itself. The slab was cut from the crystal at rev-vdW-DF2's lattice (a = 5.556, b = 3.295, c = 6.265 Å), and is 7.4 Å thick, with its lowest 50% of atoms held and Si outermost. In rev-vdW-DF2 it had the lowest surface energy, by only 1 to 3%, of 38 endings of 9 low-index faces that aren't polar, each in its smallest cell, at chemical potentials midway between those of the film's equilibria with its two neighbouring solids. In rev-vdW-DF2's tests of this slab with Cl, CO and an adatom, a finer k-mesh than the energies' moved an energy of adsorption by up to 0.03 eV (1.6%), and more held layers by 0.07 eV (4.1%), where the percentages are of those energies' mean size.", "method": "Plane-wave PAW DFT in our DFT code. rev-vdW-DF2 made the structures and vibrations, from starts that learned potentials proposed, and r²SCAN+rVV10, optB88-vdW and RPBE are single points on those structures. optB88-vdW is close kin to rev-vdW-DF2, so their agreement shows little. RPBE has no dispersion, so it binds large fragments too weakly, to the slab and to each other. A star marks what is adsorbed. Energies are electronic, with no zero-point energy unless they say so. PET-MAD ran with D3 dispersion. The slab is Ir48Si48, with its lowest 48 atoms held, in a cell of 1.57 nm² by 27.5 Å, with a dipole correction. Its k-mesh is 2×2 shifted for structures and 2×2 shifted for energies, which are extrapolated from a Gaussian smearing of 0.2 eV. Each energy had a search for lower electronic states. rev-vdW-DF2's also tested for a magnet, and the other methods have spin only where it found one. In a bond or a structure the slab's atoms are marked (s) and the layer's (l), and z is from the slab's highest atom under the layer alone. Atoms count as bonded within 1.22 times the sum of their covalent radii plus 0.1 Å, and hollows of different stacking aren't told apart. Wavenumbers are with the slab held still, so by the reduced mass the stretch of a bond to one of its atoms is too low, by up to about half where that atom is much the lighter. The layer is held still too, so the stretch of a heavy atom's bond to one of its light atoms can be several times too low. The layer serves as the surface. Its atoms stay near their places in the lowest arrangement found in which all touch the slab, and none of the slab's moves by over about 1.8 Å. Each energy is taken against that layer alone. Whatever the equation names is added to the whole layer. Whether such a layer would form, or last at a process's temperature, isn't tested here.", "the_layer_alone_in_rev-vdW-DF2": {"copies_by_their_bonds": {"Ir to 1 Si": 10, "Ir to 1 Ir and 2 Si": 6, "no bond to the slab": 4, "Ir to 1 Ir": 2, "Ir to 1 Ir and 1 Si": 2, "Ir to 2 Ir and 1 Si": 2, "Ir to 4 Ir and 2 Si": 2, "Ir to 4 Ir and 3 Si": 2}, "contacts_of_bonding_length_between_copies": {"Ir–Ir": 92}}, "known_errors": ["Against 9 binding energies of H, O and small molecules on Ru, Rh and Ir, derived from measurements, the mean absolute error was 0.33 eV (29% of the mean size) in rev-vdW-DF2, 0.49 (43%) in r²SCAN+rVV10, 0.33 (29%) in optB88-vdW and 0.29 (25%) in RPBE. In rev-vdW-DF2, all of them were too strong. RPBE's error is mostly that of NH₃ and two alkanes, which it binds too weakly or not at all. In rev-vdW-DF2, 7 differences between them of over 0.2 eV (0.61 on average) were 25% off, and 100% had the right sign. So rev-vdW-DF2 missed our pass mark (0.2 eV and 25%, with differences under 50% off and 85% right in sign). Trends between faces are barely tested. No measured case had a halogen, a precursor or a large ligand, or was on Mo or a compound.", "That check is of clean faces. Among spectators only two values were checked, water's binding among O on Ru and CO's barrier to burning among O on Rh (with 0.44 of a layer, against the measured 0.5), and the mean absolute error was 0.18 eV (20% of the mean size) in rev-vdW-DF2, 0.33 (37%) in r²SCAN+rVV10, 0.18 (21%) in optB88-vdW and 0.27 (30%) in RPBE. These are too few for a pass.", "A lower arrangement may exist. A fragment that is no step's reactant has seldom had such a start.", "Of 161 random states and tops on covered faces, a search twice as long from another seed found one lower by over 0.1 eV for 29 (18%), by 1.12 eV at most, and only a higher one for 25. It found one for 1 of the 2 that had none.", "In 14 random cases with no spin in the narrower cells, VASP's r²SCAN+rVV10 gave the saddles' heights over their two ends within 0.008 eV of this program's on average (1.0% of their mean size), and 0.04 eV at worst."], "search": "The learned potential PET-MAD relaxed 112 starts, and then 64 changes to the lowest. The starts brought the free molecule down onto the layer, so a lower form may lie behind a barrier. Another learned potential relaxed the lowest again, with more starts. DFT relaxed 5 of the proposed structures.", "reaction": "SiH3N(CH3)2(g) → SiH3N(CH3)2*", "its_energy_eV": {"covered": {"rev-vdW-DF2": -1.62, "r²SCAN+rVV10": -1.82, "optB88-vdW": -1.67, "RPBE": -0.54, "range": "1.28 eV, 91% of their mean size (0.20 eV without RPBE)", "signs": "agree"}}, "in_rev-vdW-DF2": {"bonded": "N to 1 Ir", "bonds_to_the_slab_Å": {"N5–Ir(l)": [2.16]}, "own_bonds_Å": {"C1–N5": 1.49, "N5–C6": 1.49, "N5–Si10": 1.82, "Si10–H11": 1.5, "Si10–H12": 1.48, "Si10–H13": 1.48}, "bader_charge_e": 0.21, "bader_charges_e": {"C1": 0.27, "N5": -1.29, "C6": 0.27, "Si10": 2.71}, "work_function_eV": {"the_layer_alone": 5.57, "with_it": 4.66}, "wavenumbers_cm-1": "35 49 56 136 209 216 230 267 282 296 335 441 617 643 674 870 883 898 921 985 1077 1101 1147 1205 1383 1408 1419 1429 1438 1446 2121 2195 2216 2910 2913 2987 2994 3026 3032", "structure_Å": "C1 0.00 0.00 5.32; H2 1.01 0.38 5.13; H3 -0.15 -0.13 6.40; H4 -0.11 -0.97 4.82; N5 -1.01 0.95 4.77; C6 -2.38 0.41 5.05; H7 -2.50 -0.55 4.53; H8 -2.51 0.26 6.13; H9 -3.14 1.10 4.66; Si10 -0.82 2.58 5.55; H11 -1.00 2.32 7.02; H12 0.56 3.07 5.29; H13 -1.89 3.47 5.05; Ir(l) -0.70 1.34 2.67"}, "notes": ["So that value says nothing of the layer's effect, and isn't given."], "doubts": ["Some of these results are doubtful; see the notes after them."], "notes_on_the_results": {"doubts": ["On PET-MAD 96 of 112 starts of SiH3N(CH3)2* broke up, so it may split as it lands. Its state is only the lowest that stayed whole."]}, "run_times": ["a search for a fragment's layers with the learned potential PET-MAD (132 atoms): 4,849 s on 16 vCPUs (AMD EPYC).", "anneals by molecular dynamics, and relaxations with a learned potential, and not DFT (126 atoms): 136 s on one shared H100.", "relaxations with a learned potential, and not DFT, 2 runs (126 to 139 atoms): 2 to 21 s each on one shared H100.", "rev-vdW-DF2 relaxation of a slab in our DFT code, 10 runs (126 to 139 atoms): 190 to 1,265 s each on 16 vCPUs (AMD EPYC, Intel Xeon).", "rev-vdW-DF2 single point on a slab in our DFT code, with a search for lower electronic states, 4 runs (126 to 139 atoms): 56 to 1,202 s each on 16 vCPUs (AMD EPYC, Intel Xeon).", "a search for a fragment's poses with the learned potential PET-MAD (139 atoms): 2,195 s on 16 vCPUs (Intel Xeon).", "r²SCAN+rVV10 single point on a slab in our DFT code, with a search for lower electronic states, 2 runs (126 to 139 atoms): 240 to 885 s each on 16 vCPUs (AMD EPYC, Intel Xeon).", "optB88-vdW single point on a slab in our DFT code, with a search for lower electronic states, 2 runs (126 to 139 atoms): 52 to 71 s each on 16 vCPUs (AMD EPYC).", "RPBE single point on a slab in our DFT code, with a search for lower electronic states, 2 runs (126 to 139 atoms): 64 to 150 s each on 16 vCPUs (AMD EPYC, Intel Xeon).", "rev-vdW-DF2 force constants of an adsorbate by finite differences in our DFT code, 3 runs (139 atoms): 668 to 1,706 s each on 16 vCPUs (AMD EPYC, Intel Xeon)."]}